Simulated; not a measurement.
{"formula": "AcPdTaO6", "space_group": "P-31c", "property": "relaxed structure and formation energy", "method": {"name": "r²SCAN", "program": "dft", "known_error": "On oxides and halides in our tests, it missed measured formation enthalpies by 0.07 eV per atom and volumes by 1% on average."}, "notes": ["A learned potential took the relaxation's first steps, and DFT finished it. No distortion of lower symmetry was looked for, except any that an order of spins or orbitals brings, so the crystal may be unstable against one.", "The values with spin–orbit coupling rest on a further run, with no atom moved. All the others leave it out.", "The hull is built from a list of measured and predicted phases of these elements, in the same method. Most of those were relaxed by a learned potential and then loosely by DFT, which in a few left the potential's cell as it was.", "In our tests the cohesive energies of 22 transition metals missed by 0.4 eV per atom on average, and a compound carries its elements' errors in proportion.", "The formation energy is relative to fcc Pd (ferromagnetic in r²SCAN, unlike the real metal; the moments lower that metal by about 10 meV per Pd atom), fcc Ac, bcc Ta and O₂ molecules.", "Our list of phases has no other structure of this formula, so none was compared.", "Actinium has no stable isotope, so this crystal is radioactive.", "In our tests on compounds of Rh, Ir, Pd, Pt or Au with oxygen or a halogen, the gap in r²SCAN was typically 30 to 50% narrower than HSE06's, which may itself be too wide."], "structure": {"cell": {"a": 5.264, "c": 10.802}, "sites": [["Pd", "2c", "1/3", "2/3", 0.25], ["Ac", "2b", 0, 0, 0], ["Ta", "2d", "2/3", "1/3", 0.25], ["O", "12i", 0.0022, 0.3752, 0.6468]], "relaxed_in": "r²SCAN", "before_relaxation": {"source": "a calculated one from the Alexandria database", "space_group": "P-31c", "cell": {"a": 5.323, "c": 10.829}, "sites": [["Pd", "2c", "1/3", "2/3", 0.25], ["Ac", "2b", 0, 0, 0], ["Ta", "2d", "2/3", "1/3", 0.25], ["O", "12i", 0.0045, 0.375, 0.6457]]}}, "values": {"formation_energy_eV_per_atom": -2.479, "energy_above_hull_meV_per_atom": 25, "cohesive_energy_eV_per_atom": 6.1, "band_gap_eV": 2.17, "gap_is_direct": false, "least_direct_gap_eV": 2.19, "density_g_per_cm3": 7.82, "volume_Å3_per_atom": 14.4, "magnetic_order": "none", "formation_energy_with_spin_orbit_eV_per_atom": -2.479, "band_gap_with_spin_orbit_eV": 2.11, "least_direct_gap_with_spin_orbit_eV": 2.14, "dimensions_of_bonding": 3, "is_polar": false, "nearest_neighbours_Å": {"Ta–O": 1.99, "Pd–O": 2.01, "Ac–O": 2.53}, "neighbours": {"Pd": "6 O at 2.01 Å [PdO₆ octahedron, angles 81 to 96°]", "Ac": "6 O at 2.53 Å [AcO₆ octahedron, angles 85 to 95°]", "Ta": "6 O at 1.99 Å [TaO₆ octahedron, angles 81 to 96°]", "O": "1 Ta at 1.99 Å, 1 Pd at 2.01 Å (Ta–O–Pd 99°) and 1 Ac at 2.53 Å"}, "shortest_distances_of_other_pairs_Å": {"Pd–Ta": 3.04}, "lowest_mixture_of_other_formulas": [{"formula": "AcTaO4", "space_group": "Cmc2_1", "share_of_atoms": 0.667, "formation_energy_eV_per_atom": -3.532, "structure_is_by_analogy": true}, {"formula": "PdO2", "space_group": "Pnnm", "share_of_atoms": 0.333, "formation_energy_eV_per_atom": -0.449, "structure_is_by_analogy": true}], "energy_above_that_mixture_meV_per_atom": 25}, "notes_on_the_results": {"notes": ["Through its 6 O, Pd shares edges with 3 Ta, and corners with 6 Ac. Through its 6 O, Ac shares corners with 6 Pd and 6 Ta. Through its 6 O, Ta shares edges with 3 Pd, and corners with 6 Ac.", "No moments survive from a start with parallel spins.", "The band gap is indirect, from a point near k = (0.65, −0.31, 0.3) to a point near k = (0.29, 0.25, 0.42). At their nearest, the two edges' k-points lie 0.21 Å⁻¹ apart. The least direct gap lies at a point near k = (0.6, −0.3, 0.38). Here k is in the reciprocal axes of the conventional cell."]}, "run_times": {"relaxation_and_ground_state": ["The learned potential PET-MAD, first guess at the structure, which DFT may not use (18 atoms): 6 s on 4 vCPUs (AMD EPYC).", "r²SCAN single point, 3 runs (18 atoms): from 13 s (32 k-points) to 28 s (48 k-points, spin-polarised) on 4 vCPUs (Intel Xeon), summing to 68 s.", "r²SCAN relaxation (18 atoms, 48 k-points, 6 steps): 55 s on 4 vCPUs (Intel Xeon).", "r²SCAN single point with band energies (18 atoms, 48 k-points, bands at 37 k-points): 24 s on 4 vCPUs (Intel Xeon).", "r²SCAN single point with band energies, 2 runs (18 atoms, 48 k-points): 8 s (bands at 47 k-points) and 11 s (bands at 54 k-points) on 16 vCPUs (Intel Xeon).", "r²SCAN+SOC single point with band energies (18 atoms, 32 k-points, bands at 13 k-points): 48 s on 16 vCPUs (Intel Xeon).", "Together these used 28 vCPU-minutes."]}}